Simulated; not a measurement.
{"formula": "C12H20N4O12P4", "space_group": "P-1", "property": "band gap under pressure", "method": {"name": "r²SCAN+rVV10, from cells of slightly less and more volume with the shape and atoms relaxed, at 0 K", "program": "dft", "known_error": "In our tests of r²SCAN on nine mostly stiff crystals without moments, the gap's dE/d ln V was on average 1.0 eV from the measured one and its dE/dP 7 meV per GPa, though a soft crystal's error per GPa can be many times that."}, "notes": ["Its molecules, chains or layers are only weakly bound to one another, so the modulus, and any slope per GPa, is rough.", "The remaining notes are on the crystal's structure and ground state.", "In a crystal of molecules, the gap in r²SCAN+rVV10 was typically 35 to 45% narrower than by G₀W₀ in our tests."], "values": {"gap_slope_with_pressure_meV_per_GPa": 74.1, "gap_slope_with_log_volume_eV": -1.46, "least_direct_gap_slope_with_log_volume_eV": -1.31, "hydrostatic_bulk_modulus_GPa": 19.6}, "structure": {"cell": {"a": 7.765, "b": 8.232, "c": 9.36, "alpha": 114.59, "beta": 98.25, "gamma": 107.89}, "sites": [["C", "2i", 0.0025, 0.2883, 0.4639], ["C", "2i", 0.0904, 0.8257, 0.3554], ["C", "2i", 0.0949, 0.2075, 0.7153], ["C", "2i", 0.1454, 0.1673, 0.8544], ["C", "2i", 0.1899, 0.3255, 0.5298], ["C", "2i", 0.2358, 0.2833, 0.6555], ["H", "2i", 0.0452, 0.6868, 0.6368], ["H", "2i", 0.0225, 0.0593, 0.8553], ["H", "2i", 0.1035, 0.3722, 0.0561], ["H", "2i", 0.2112, 0.8877, 0.3207], ["H", "2i", 0.2593, 0.1162, 0.8443], ["H", "2i", 0.2989, 0.3354, 0.1079], ["H", "2i", 0.2768, 0.8192, 0.5322], ["H", "2i", 0.2972, 0.3825, 0.481], ["H", "2i", 0.3013, 0.4713, 0.0125], ["H", "2i", 0.3818, 0.3081, 0.7068], ["P", "2i", 0.2844, 0.7609, 0.953], ["P", "2i", 0.4616, 0.1578, 0.2416], ["O", "2i", 0.08, 0.6263, 0.8661], ["O", "2i", 0.2879, 0.9631, 0.0915], ["O", "2i", 0.3602, 0.8341, 0.8288], ["O", "2i", 0.4094, 0.3238, 0.2643], ["O", "2i", 0.4195, 0.6993, 0.0242], ["O", "2i", 0.4921, 0.8755, 0.6154], ["N", "2i", 0.1314, 0.7863, 0.4779], ["N", "2i", 0.2174, 0.3491, 0.0172]], "relaxed_in": "r²SCAN+rVV10", "starting_structure": "a measured one from the Crystallography Open Database"}, "ground_state": {"method": "r²SCAN+rVV10", "program": "dft", "energy_above_hull_meV_per_atom": 126, "band_gap_eV": 3.78, "magnetic_order": "none"}, "notes_on_the_results": {"notes": ["With 2% less and more volume (steps of 0.02 in ln V), and the shape and atoms relaxed, the pressure changes by +0.41 and −0.38 GPa, which is a bulk modulus of 19.6 GPa. Each 1% of volume changes a by 0.18%, b by 0.40% and c by 0.37%, and the angles too.", "The r²SCAN+rVV10 gap changes by +27 meV when squeezed and by −31 meV when stretched, so dE/d ln V is −1.46 eV and dE/dP is 74.1 meV per GPa.", "The least direct gap changes by +23 meV when squeezed and by −30 meV when stretched, so its dE/d ln V is −1.31 eV and its dE/dP is 66.6 meV per GPa."]}, "run_times": {"this_property": ["r²SCAN+rVV10 relaxation in a fixed cell, 11 runs (52 atoms, 80 k-points): from 42 s (1 step) to 4.1 min (8 steps) on 16 vCPUs (Intel Xeon), summing to 23 min.", "r²SCAN+rVV10 single point with band energies, 3 runs (52 atoms, 3×3×3 k-mesh): from 22 s (bands at 64 k-points) to 27 s (bands at 80 k-points) on 16 vCPUs (Intel Xeon), summing to 74 s.", "Together these used 6.4 vCPU-hours."]}}